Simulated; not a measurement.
{"formula": "ErSb", "space_group": "Fm-3m", "property": "Bader charges", "method": {"name": "r²SCAN+rVV10, with Bader's analysis of the density", "program": "our DFT code", "known_error": "In our tests on ten compounds of lanthanides with 4f in the core, our DFT code's charge on the lanthanide was 0.03 to 0.08 e higher than VASP's, and no other element's differed by more."}, "notes": ["A Bader charge is not an oxidation state: in a salt it's usually smaller, and in an alloy it also counts how the atoms share the space.", "Our own script averages the atoms' charges, and gives any maximum of the density on a bond between two like atoms of a non-metal or metalloid to those atoms.", "Electrons between the atoms, as in an electride, count as an atom's unless the density has a maximum there.", "The values leave out spin–orbit coupling.", "The remaining notes are on the crystal's structure and ground state.", "Er is calculated as trivalent, with its 4f electrons held in the core, so their moment and levels are left out. Its PAW file is pslibrary's, regenerated with an added f projector that was set by agreement with VASP.", "The ground state's values with spin–orbit coupling are our DFT code's without it, plus the changes that VASP finds in r²SCAN, since our DFT code can't add it with our PAW files that hold 4f electrons in the core."], "structure": {"cell": {"a": 6.107}, "sites": [["Er", "4a", 0, 0, 0], ["Sb", "4b", 0.5, 0.5, 0.5]], "relaxed_in": "r²SCAN+rVV10", "starting_structure": "a measured one from the Crystallography Open Database"}, "values": {"mean_charges_e": {"Er": 1.66, "Sb": -1.66}, "mean_basin_volumes_Å3": {"Er": 17.2, "Sb": 39.7}}, "ground_state": {"method": "r²SCAN+rVV10", "program": "our DFT code", "energy_above_hull_meV_per_atom": 0, "magnetic_order_without_4f_moments": "none"}, "run_times": {"this_property": ["Our DFT code, r²SCAN+rVV10 single point with Bader charges (2 atoms, 16×16×16 k-mesh): 7 s on 4 vCPUs (AMD EPYC)."]}}